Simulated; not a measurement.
{"formula": "HfFe4Zn", "space_group": "F-43m", "property": "magnetocrystalline anisotropy and orbital moments", "method": {"name": "r²SCAN with spin–orbit coupling, by second variation with a local stand-in for r²SCAN's exchange–correlation kernel in the spins' response", "program": "dft", "known_error": "We haven't tested its orbital moments against measurements."}, "notes": ["Orbital moments are means over a site's atoms, within atomic spheres, in second variation, and positive where parallel to the atom's spin.", "The finest k-mesh has 512 points, with 57 empty bands and a smearing of 0.1 eV.", "The remaining notes are on the crystal's structure and ground state.", "r²SCAN puts the magnetic metals Cr, Fe and Co too low in energy beside many of their compounds, so one that has been made can seem unstable, most of all where that element is among its competing phases.", "r²SCAN can give a metal moments that are too large, or that the real one lacks, and can choose the wrong order."], "values": {"anisotropy_constant_MJ_per_m3": null, "spin_magnetisation_T": 1.22, "orbital_moments_μB": {"spins along a": {"Hf": -0.043, "Fe": 0.05}}}, "structure": {"cell": {"a": 6.882}, "sites": [["Hf", "4a", 0, 0, 0], ["Fe", "16e", 0.6255, 0.6255, 0.6255], ["Zn", "4c", 0.25, 0.25, 0.25]], "relaxed_in": "r²SCAN", "starting_structure": "a calculated one from the Alexandria database"}, "ground_state": {"method": "r²SCAN", "program": "dft", "energy_above_hull_meV_per_atom": 86, "magnetic_order": "ferrimagnetic"}, "notes_on_the_results": {"notes": ["Spin–orbit coupling is added to the collinear state by second variation. In r²SCAN the spin moments within atomic spheres are Hf −0.52, Fe 2.48, Zn −0.11 μB.", "The crystal and its order are cubic, so to second order in the coupling no direction is favoured. The fourth-order constant that is left isn't calculated. In a metal it is usually some hundredths of a MJ/m³, but can be much more where an atom has a large orbital moment."]}, "run_times": {"this_property": ["r²SCAN single point with force-theorem magnetic anisotropy (6 atoms, 8×8×8 k-mesh, spin-polarised): 43 s on 4 vCPUs (AMD EPYC)."]}}